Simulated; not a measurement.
{"formula": "LiZnP", "space_group": "F-43m", "property": "an insulator's gap by self-consistent GW, with excitons in the screening", "method": {"name": "QSGW with the vertex, starting from the crystal as relaxed in r²SCAN", "program": "VASP 6.6.1; our DFT code", "as_run": ["QSGW with the vertex, by VASP on top of our DFT code's G₀W₀, on the structure that r²SCAN relaxed in our DFT code, without spin–orbit coupling or phonons. Starting from HSE06, the levels and orbitals are iterated in both G and the screening, first plainly and then with the attraction between electrons and holes in the screening."], "by_quantity": ["band gap, least direct gap: QSGW with the vertex"], "in_general": "Quasiparticle self-consistent GW, with a vertex that adds the attraction between electrons and holes to its screening, and so removes most of plain QSGW's excess. A like method missed measured gaps by 0.3 eV on average over 101 crystals (Großmann and colleagues, 2025). Spin–orbit coupling and phonons, which both narrow gaps, are left out. Our DFT code calculates the first step and VASP the further cycles. Our own scripts extrapolate the first step in plane waves and k-points, add the cycles' change, corrected for their coarse mesh, and interpolate onto denser bands."}, "notes": ["QSGW with the vertex, by VASP on top of our DFT code's G₀W₀, on the structure that r²SCAN relaxed in our DFT code, without spin–orbit coupling or phonons. Starting from HSE06, the levels and orbitals are iterated in both G and the screening, first plainly and then with the attraction between electrons and holes in the screening.", "The attraction between electrons and holes makes the electrons screen more strongly, and that is what narrows the gap."], "structure": {"cell": {"a": 5.705}, "sites": [["Li", "4a", 0, 0, 0], ["Zn", "4b", 0.5, 0.5, 0.5], ["P", "4c", 0.25, 0.25, 0.25]], "relaxed_in": "r²SCAN", "starting_structure": "a measured one from the Crystallography Open Database"}, "values": {"band_gap_by_QSGW_with_the_vertex_in_eV": 2.16, "least_direct_gap_by_QSGW_with_the_vertex_in_eV": 2.71}, "notes_on_the_results": {"notes": ["Band gap by QSGW with the vertex: 2.16 eV, indirect, from Γ to X. The least direct gap is 2.71 eV, at Γ.", "Between the two edge states HSE06 gives a gap of 1.88 eV, one step of GW from it gives 2.27, QSGW gives 2.40 and QSGW with the vertex gives 2.16."], "on_the_method": {"caveats": ["The vertex's step is from 27 k-points, with 9 filled bands and 41 empty ones. The numerical error is about ±0.11 eV, its largest part from the first step's extrapolations."], "uncertainty_of_the_calculation": {"band gap": "0.11 eV"}}}, "run_times": {"this_calculation": ["Our DFT code, G₀W₀@HSE06 quasiparticle energies with their ground state, 2 runs (3 atoms, 115 bands, 100 eV screening cutoff): 8 s (4×4×4 k-mesh) and 11 s (128 k-points) on 4 vCPUs (AMD EPYC).", "Our DFT code, G₀W₀@r²SCAN quasiparticle energies with their ground state, 4 runs (3 atoms, 2×2×2 k-mesh): from 4 s (115 bands, 100 eV screening cutoff) to 16 s (1,563 bands, 600 eV screening cutoff) on 4 vCPUs (AMD EPYC), summing to 32 s.", "Our DFT code, r²SCAN single point with band energies, 2 runs (3 atoms, 6×6×6 k-mesh): 2 s (bands at 3 k-points) and 3 s (bands at 9 k-points) on 4 vCPUs (AMD EPYC)."]}}